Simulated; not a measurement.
{"series": "The Ge–Hf system: Hall coefficients", "what_changes": "the structure, and the share of Hf where the formulas differ", "about": "These values are gathered from the members' own records, and the series may have further members that aren't given here. A pair of members is compared in the methods that have both. The methods disagree on it if two put it in opposite orders, each by more than any stated margin, and it's otherwise too close to tell if one is within that margin. Signs are counted likewise. A percentage is null where the mean size is within the margin. Agreement between methods doesn't show that they're right.", "quantities": [{"quantity": "the mean weak-field Hall coefficient at 295 K, for equal mean free paths, in 1e-10 m³/C", "methods_and_checks": ["Plane-wave PAW DFT, on perfect crystals at zero pressure, some of which may really be disordered, or stable only at another pressure or temperature. The main method is r²SCAN. Every method takes the main one's 0 K lattice. The transport is semiclassical, and the scattering isn't calculated: all states are assumed to have equal paths. The mean is a third of the Hall tensor's trace, and is negative for electrons. Our Hall coefficients missed their lab check, which was fixed beforehand for equal paths. In 15 nonmagnetic compounds at room temperature, two of them silicides and none an aluminide, the main method's differed from the measured ones by a median 59%, with one sign wrong, and 5 of 14 elements' signs were wrong too. For equal times the compounds' differed by 57%, with no sign wrong. With the phonons' own scattering they differed by 39%, with no sign wrong, in the 14 that gave a value. Most of the measurements are of films or were read off figures, and three doubtful ones were left out. Other studies of three of our worst misses, which we looked for only afterwards, differ from those used by up to tenfold and lie nearer to ours, so these figures may overstate our errors up to twofold."], "members": [{"member": "HfGe2 (Cmcm)", "note": "In r²SCAN its ρλ differs 2.8-fold between directions, so a polycrystal's Hall coefficient can lie far from this mean.", "r²SCAN": -20.6, "PBEsol": -17.4, "LAK": -20.7, "HSE06": -21.5, "r²SCAN with spin–orbit coupling": -20.0}, {"member": "Hf3Ge2 (P4/mbm)", "note": "In HSE06 the program warned of a possible lower state, with a gap or unpaired spins, though true metals can get that warning too. None was searched for. For a field along at least one axis, the Hall coefficient's sign depends on the scattering.", "r²SCAN": 1.67, "PBEsol": 2.08, "LAK": 1.5, "HSE06": 1.66, "r²SCAN with spin–orbit coupling": 1.39}, {"member": "Hf5Ge3 (P6_3/mcm)", "note": "In HSE06 the program warned of a possible lower state, with a gap or unpaired spins, though true metals can get that warning too. None was searched for. In r²SCAN its bands' parts of the mean Hall coefficient for equal paths nearly cancel, so unequal scattering could change even its sign. In PBEsol and LAK the Hall tensor's terms change sharply with energy, which our row of energies may not resolve, so at 295 K it may be 10% off or more.", "r²SCAN": 0.711, "PBEsol": -0.07, "LAK": -0.614, "HSE06": 3.21, "r²SCAN with spin–orbit coupling": 1.79}, {"member": "Hf2Ge (I4/mcm)", "note": "In r²SCAN its ρλ differs 2.8-fold between directions, so a polycrystal's Hall coefficient can lie far from this mean.", "r²SCAN": 6.03, "PBEsol": 5.8, "LAK": 4.99, "HSE06": 5.33, "r²SCAN with spin–orbit coupling": 6.01}], "agreement": {"margin": 0.05, "all methods": {"on_each_member's_sign": {"agree": 3, "disagree": 1}, "on_each_pair's_order": {"agree": 5, "disagree": 1}}, "PBEsol against r²SCAN": {"on_each_member's_sign": {"agree": 3, "disagree": 1}, "on_each_pair's_order": {"agree": 6, "disagree": 0}, "mean_difference": 0.65, "mean_absolute_difference_as_percent_of_the_mean_size": 15.9, "mean_absolute_difference_in_changes_between_members_as_percent_of_their_mean_size": 15.6}, "LAK against r²SCAN": {"on_each_member's_sign": {"agree": 3, "disagree": 1}, "on_each_pair's_order": {"agree": 6, "disagree": 0}, "mean_difference": -0.659, "mean_absolute_difference_as_percent_of_the_mean_size": 9.1, "mean_absolute_difference_in_changes_between_members_as_percent_of_their_mean_size": 5.6}, "HSE06 against r²SCAN": {"on_each_member's_sign": {"agree": 4, "disagree": 0}, "on_each_pair's_order": {"agree": 5, "disagree": 1}, "mean_difference": 0.222, "mean_absolute_difference_as_percent_of_the_mean_size": 14.2, "mean_absolute_difference_in_changes_between_members_as_percent_of_their_mean_size": 13.5}, "r²SCAN with spin–orbit coupling against r²SCAN": {"on_each_member's_sign": {"agree": 4, "disagree": 0}, "on_each_pair's_order": {"agree": 5, "disagree": 1}, "mean_difference": 0.345, "mean_absolute_difference_as_percent_of_the_mean_size": 6.8, "mean_absolute_difference_in_changes_between_members_as_percent_of_their_mean_size": 5.8}}}, {"quantity": "the mean weak-field Hall coefficient at 295 K, for equal relaxation times, in 1e-10 m³/C", "methods_and_checks": ["Plane-wave PAW DFT, on perfect crystals at zero pressure, some of which may really be disordered, or stable only at another pressure or temperature. The main method is r²SCAN. Every method takes the main one's 0 K lattice. The transport is semiclassical, and the scattering isn't calculated: all states are assumed to have equal times. The mean is a third of the Hall tensor's trace, and is negative for electrons. Our Hall coefficients missed their lab check, which was fixed beforehand for equal paths. In 15 nonmagnetic compounds at room temperature, two of them silicides and none an aluminide, the main method's differed from the measured ones by a median 59%, with one sign wrong, and 5 of 14 elements' signs were wrong too. For equal times the compounds' differed by 57%, with no sign wrong. With the phonons' own scattering they differed by 39%, with no sign wrong, in the 14 that gave a value. Most of the measurements are of films or were read off figures, and three doubtful ones were left out. Other studies of three of our worst misses, which we looked for only afterwards, differ from those used by up to tenfold and lie nearer to ours, so these figures may overstate our errors up to twofold."], "members": [{"member": "HfGe2 (Cmcm)", "note": "In r²SCAN its ρλ differs 2.8-fold between directions, so a polycrystal's Hall coefficient can lie far from this mean.", "r²SCAN": -18.9, "PBEsol": -16.5, "LAK": -18.2, "HSE06": -19.7, "r²SCAN with spin–orbit coupling": -17.6}, {"member": "Hf3Ge2 (P4/mbm)", "note": "In HSE06 the program warned of a possible lower state, with a gap or unpaired spins, though true metals can get that warning too. None was searched for. For a field along at least one axis, the Hall coefficient's sign depends on the scattering.", "r²SCAN": 1.25, "PBEsol": 1.52, "LAK": 1.42, "HSE06": 1.52, "r²SCAN with spin–orbit coupling": 1.07}, {"member": "Hf5Ge3 (P6_3/mcm)", "note": "In HSE06 the program warned of a possible lower state, with a gap or unpaired spins, though true metals can get that warning too. None was searched for. In r²SCAN its bands' parts of the mean Hall coefficient for equal paths nearly cancel, so unequal scattering could change even its sign. In PBEsol and LAK the Hall tensor's terms change sharply with energy, which our row of energies may not resolve, so at 295 K it may be 10% off or more.", "r²SCAN": 1.83, "PBEsol": 1.58, "LAK": 1.17, "HSE06": 3.28, "r²SCAN with spin–orbit coupling": 2.5}, {"member": "Hf2Ge (I4/mcm)", "note": "In r²SCAN its ρλ differs 2.8-fold between directions, so a polycrystal's Hall coefficient can lie far from this mean.", "r²SCAN": 8.92, "PBEsol": 8.12, "LAK": 8.92, "HSE06": 9.47, "r²SCAN with spin–orbit coupling": 8.84}], "agreement": {"margin": 0.05, "all methods": {"on_each_member's_sign": {"agree": 4, "disagree": 0}, "on_each_pair's_order": {"agree": 5, "disagree": 1}}, "PBEsol against r²SCAN": {"on_each_member's_sign": {"agree": 4, "disagree": 0}, "on_each_pair's_order": {"agree": 6, "disagree": 0}, "mean_difference": 0.405, "mean_absolute_difference_as_percent_of_the_mean_size": 12.0, "mean_absolute_difference_in_changes_between_members_as_percent_of_their_mean_size": 12.0}, "LAK against r²SCAN": {"on_each_member's_sign": {"agree": 4, "disagree": 0}, "on_each_pair's_order": {"agree": 5, "disagree": 1}, "mean_difference": 0.0525, "mean_absolute_difference_as_percent_of_the_mean_size": 5.0, "mean_absolute_difference_in_changes_between_members_as_percent_of_their_mean_size": 5.1}, "HSE06 against r²SCAN": {"on_each_member's_sign": {"agree": 4, "disagree": 0}, "on_each_pair's_order": {"agree": 6, "disagree": 0}, "mean_difference": 0.367, "mean_absolute_difference_as_percent_of_the_mean_size": 9.9, "mean_absolute_difference_in_changes_between_members_as_percent_of_their_mean_size": 8.4}, "r²SCAN with spin–orbit coupling against r²SCAN": {"on_each_member's_sign": {"agree": 4, "disagree": 0}, "on_each_pair's_order": {"agree": 6, "disagree": 0}, "mean_difference": 0.427, "mean_absolute_difference_as_percent_of_the_mean_size": 7.2, "mean_absolute_difference_in_changes_between_members_as_percent_of_their_mean_size": 6.2}}}, {"quantity": "the mean weak-field Hall coefficient at 295 K, for the phonons' own scattering, in 1e-10 m³/C", "methods_and_checks": ["Plane-wave PAW DFT, on perfect crystals at zero pressure, some of which may really be disordered, or stable only at another pressure or temperature. The main method is r²SCAN. The linearised Boltzmann equation was solved at 295 K, at each functional's own 0 K lattice and without spin–orbit coupling, with harmonic phonons and their couplings from density-functional perturbation theory. It leaves out thermal expansion, anharmonicity, defects and all other scattering. The mean is a third of the Hall tensor's trace, and is negative for electrons. Our Hall coefficients missed their lab check, which was fixed beforehand for equal paths. In 15 nonmagnetic compounds at room temperature, two of them silicides and none an aluminide, the main method's differed from the measured ones by a median 59%, with one sign wrong, and 5 of 14 elements' signs were wrong too. For equal times the compounds' differed by 57%, with no sign wrong. With the phonons' own scattering they differed by 39%, with no sign wrong, in the 14 that gave a value. Most of the measurements are of films or were read off figures, and three doubtful ones were left out. Other studies of three of our worst misses, which we looked for only afterwards, differ from those used by up to tenfold and lie nearer to ours, so these figures may overstate our errors up to twofold."], "members": [{"member": "HfGe2 (Cmcm)", "note": "In r²SCAN its ρλ differs 2.8-fold between directions, so a polycrystal's Hall coefficient can lie far from this mean.", "r²SCAN": -20.1}, {"member": "Hf2Ge (I4/mcm)", "note": "In r²SCAN its ρλ differs 2.8-fold between directions, so a polycrystal's Hall coefficient can lie far from this mean.", "r²SCAN": 10.1}]}, {"quantity": "the transverse magnetoresistance at 295 K, in 10 T and for a path of 10 nm, in %", "methods_and_checks": ["Plane-wave PAW DFT, on perfect crystals at zero pressure, some of which may really be disordered, or stable only at another pressure or temperature. The main method is r²SCAN. Every method takes the main one's 0 K lattice. The transport is semiclassical, and the scattering isn't calculated: all states are assumed to have equal paths. It's a mean over three axes at right angles, and has no lab check."], "members": [{"member": "HfGe2 (Cmcm)", "r²SCAN": 3.1, "PBEsol": 3.2, "LAK": 3.0, "HSE06": 3.2, "r²SCAN with spin–orbit coupling": 2.8}, {"member": "Hf3Ge2 (P4/mbm)", "note": "In HSE06 the program warned of a possible lower state, with a gap or unpaired spins, though true metals can get that warning too. None was searched for.", "r²SCAN": 0.82, "PBEsol": 0.93, "LAK": 0.7, "HSE06": 0.59, "r²SCAN with spin–orbit coupling": 1.2}, {"member": "Hf5Ge3 (P6_3/mcm)", "note": "In HSE06 the program warned of a possible lower state, with a gap or unpaired spins, though true metals can get that warning too. None was searched for.", "r²SCAN": 2.2, "PBEsol": 2.3, "LAK": 2.2, "HSE06": 2.0, "r²SCAN with spin–orbit coupling": 1.9}, {"member": "Hf2Ge (I4/mcm)", "r²SCAN": 2.9, "PBEsol": 2.4, "LAK": 3.0, "HSE06": 3.0, "r²SCAN with spin–orbit coupling": 2.8}], "agreement": {"margin": 0.01, "all methods": {"on_each_member's_sign": {"agree": 4, "disagree": 0}, "on_each_pair's_order": {"agree": 5, "disagree": 0, "too_close_to_tell": 1}}, "PBEsol against r²SCAN": {"on_each_member's_sign": {"agree": 4, "disagree": 0}, "on_each_pair's_order": {"agree": 6, "disagree": 0}, "mean_difference": -0.0475, "mean_absolute_difference_as_percent_of_the_mean_size": 9.0, "mean_absolute_difference_in_changes_between_members_as_percent_of_their_mean_size": 24.3}, "LAK against r²SCAN": {"on_each_member's_sign": {"agree": 4, "disagree": 0}, "on_each_pair's_order": {"agree": 5, "disagree": 0, "too_close_to_tell": 1}, "mean_difference": -0.03, "mean_absolute_difference_as_percent_of_the_mean_size": 3.5, "mean_absolute_difference_in_changes_between_members_as_percent_of_their_mean_size": 10.1}, "HSE06 against r²SCAN": {"on_each_member's_sign": {"agree": 4, "disagree": 0}, "on_each_pair's_order": {"agree": 6, "disagree": 0}, "mean_difference": -0.0575, "mean_absolute_difference_as_percent_of_the_mean_size": 7.0, "mean_absolute_difference_in_changes_between_members_as_percent_of_their_mean_size": 17.1}, "r²SCAN with spin–orbit coupling against r²SCAN": {"on_each_member's_sign": {"agree": 4, "disagree": 0}, "on_each_pair's_order": {"agree": 5, "disagree": 0, "too_close_to_tell": 1}, "mean_difference": -0.08, "mean_absolute_difference_as_percent_of_the_mean_size": 12.0, "mean_absolute_difference_in_changes_between_members_as_percent_of_their_mean_size": 29.7}}}]}